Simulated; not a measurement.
{"formula": "NbRuGe", "space_group": "Pnma", "property": "Mössbauer parameters", "of": {"nucleus": "99Ru"}, "method": {"name": "r²SCAN", "program": "dft", "known_error": "In our tests its isomer shifts missed 11 measured ones by 0.06 mm/s on average, of a range of 1.9."}, "notes": ["The parameters are for atoms at rest. Velocities are for the γ ray of 89.4 keV. The coupling is eQVzz, for the excited level's tabulated quadrupole moment Q of +231 mb (Stone, IAEA, INDC(NDS)-0833, 2021).", "The isomer shift is against Ru metal, from the density at the nucleus by a straight line that is fitted to the measured shifts of 11 sites. Four of those are complex ions, which we calculated in salts of our own choice. We haven't compared this nucleus's calculated couplings with measured ones."], "structure": {"cell": {"a": 6.357, "b": 3.958, "c": 7.378}, "sites": [["Nb", "4c", 0.0215, 0.25, 0.1913], ["Ru", "4c", 0.1479, 0.25, 0.5618], ["Ge", "4c", 0.2635, 0.25, 0.881]], "relaxed_in": "r²SCAN", "starting_structure": "a calculated one, made by putting other elements into a structure from the Materials Project or the Crystallography Open Database and relaxing it with the learned potential PET-OMat"}, "values": {"sites": {"Ru": {"isomer_shift_mm_per_s": -0.32, "quadrupole_coupling_mm_per_s": 0.16, "Vzz_1e21_V_per_m2": 2.08, "asymmetry": 0.67, "Vzz_axis": "at 63° to its shortest bond (to Ge)"}}}, "ground_state": {"method": "r²SCAN", "program": "dft", "energy_above_hull_meV_per_atom": 12, "magnetic_order": "none"}, "notes_on_the_results": {"notes": ["By Löwdin's projections, Ru's d orbitals hold 7.41 electrons, and dxy + dx²−y² − (dxz + dyz)/2 − dz² is +0.07, with z along the axis of Vzz. These counts move charge from anions to cations, so they compare only between sites with like neighbours, and to about 0.03 electron. A positive imbalance makes Vzz more positive, but uneven p orbitals, which aren't counted, often outweigh it.", "The remaining notes are on the crystal's structure and ground state.", "The crystal lies 12 meV per atom above another structure of this formula, one built by analogy with a form of NbRuSi, in space group Ima2."]}, "run_times": {"this_property": ["r²SCAN single point with electric field gradients (12 atoms, 924 k-points): 12 s on 16 vCPUs (AMD EPYC).", "r²SCAN single point with electric field gradients (12 atoms, 480 k-points): 19 s on 4 vCPUs (AMD EPYC).", "r²SCAN single point (12 atoms, 480 k-points): 27 s on 4 vCPUs (AMD EPYC).", "Together these used 6.3 vCPU-minutes."]}}